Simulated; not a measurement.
{"property": "hyperfine couplings of a paramagnetic defect, as ESR and ENDOR would see them", "host": "wurtzite GaN", "formula": "GaN", "defect": "an interstitial Ag", "symbol": "Ag_i", "charge": 2, "spin_S": "1/2", "method": "Every coupling is calculated by DFT, and not measured, in the plane-wave PAW program VASP 6.6.1 (a patched build), with the tensors as in Szász, Hornos, Marsman and Gali (Phys. Rev. B 88, 075202). Each is under its method's name: the screened hybrid HSE06; DD-PBE0, an unscreened hybrid with a share of 1/ε∞ = 0.184 of exact exchange (with ε∞ from r²SCAN in our DFT code); the meta-GGA r²SCAN; or the GGA PBEsol. With less exact exchange a trapped carrier tends to spread further. The cell has 156 sites, on r²SCAN's lattice from our DFT code, with the Γ point alone, a cutoff of 405 eV and the PAW files Ag_sv_GW, Ga_d_GW and N. The starting structure and the spin came from an earlier search over sites, shapes and spins, in r²SCAN and HSE06 in our DFT code. HSE06 relaxed it at that spin, aiming at forces under 0.05 eV/Å. Each method was then made self-consistent at that one structure and spin, from HSE06's orbitals. To show the one k-point's error, which is probably smaller in the hybrids, PBEsol was also run on a 2×2×2 Monkhorst–Pack mesh. The contact term includes VASP's perturbative term for the core's polarisation at Ag and N, which VASP finds with a GGA's potential in every method. It leaves out the frozen core's polarisation at Ga. The calculation is scalar-relativistic, with no spin–orbit coupling, and so has no g shift and no orbital term. It has no vibrations either. Nuclear spins, moments and abundances are from EasySpin's table, after Stone (IAEA INDC(NDS)-0658 and 0650).", "lab_check": "For transition-metal guests' own nuclei, the method missed its check against 28 measured couplings: HSE06's median error in a coupling's size was 39%, with 8 within 30%. DD-PBE0's was 39%, r²SCAN's 51% and PBEsol's 48%. Even the 16 d³ and d⁵ ions of V to Fe, which have little orbital moment, were all too small in size in HSE06, by 30 to 57%. The 5 d⁷ and d⁸ ions of Co, Ni and Cu, whose orbital term is left out, were all too large, by 15 to 216%. For nuclei other than transition-metal guests' own, the method passed its check against 73 measured couplings of 45 centres: HSE06's median error in a coupling's size was 7%, with 65 within 30%. DD-PBE0's was 7%, r²SCAN's 10% and PBEsol's 19%. HSE06's median error in 16 measured quadrupole couplings' sizes was 8%, and 58 of 71 centres had the point group of their source's model. Signs weren't checked, and many of the measured values were read from abstracts or from others' tables. Another 8 measured centres have no finished calculation.", "known_error": "In tests in HSE06 on a few centres, the largest coupling of the atom with the most spin changed by up to 7% in a cell twice as large (5 centres, in SiC, AlN, Si₃N₄ and HfO₂), by up to 3% with a higher cutoff and finer grids (9 centres), and by under 1% when relaxed further (10). In the first two of those tests, weaker couplings changed by up to 11% and 6%. All of those were at the Γ point. For five more centres in smaller cells of InGaZnO₄, In₂O₃ and ZnO, three of them at a mean-value point, the higher cutoff and finer grids changed none by over 4%. In narrower gaps the spin reaches further, and the errors are larger: for Se⁺ in Si, in PBEsol, 512 sites on a mesh changed the nearest Si's coupling by about 20%, and a weaker one by over a factor of two. Each PAW file was tested on a few small radicals or free ions, against all-electron X2C in PySCF in the same functional, with the coupling's operator by our own code. Each isotope below has VASP's error in a for the worst test with s-like spin, and for the worst with pure p or d spin, whose a comes from polarisation alone, where there was such a test. Those errors are percentages of the all-electron HSE06 value, and a positive one lies on the side away from zero. With p or d spin, much of r²SCAN's and PBEsol's difference from HSE06 in a is this error in the core's treatment, so b and the atoms' spins compare the functionals more fairly. The field gradients weren't tested in that way. Quadrupole couplings of B, Zn, Ga, Ge and In may be somewhat off. Searching 47 defects again, with three times the random moves, found a state that was over 0.1 eV lower at 5 of their 154 stable charges (3%), all in oxides.", "definitions": "Couplings are for H = S·A·I, with the state's whole spin S, and include the sign of the isotope's magnetic moment. The isotropic part a is the contact term. The axial part b is half of the dipolar principal value of largest size, so an axial tensor has a + 2b along its axis and a − b across it. At g = 2, 28.0 MHz splits a line by 1 mT. Vzz is the electric field gradient's principal value of largest size, and η is |Vxx − Vyy|/|Vzz|. In the methods other than HSE06, b and Vzz are from the principal values whose axes lie nearest to HSE06's. An atom's spin is the net spin, in electrons, of all the space that is nearer to it than to any other atom, so a vacancy's is shared among its neighbours. The parts by angular momentum are those within its PAW sphere, which misses much of a diffuse orbital and can take in some of a neighbour's. Places are in Å from the defect's middle. They and the axes are in the Cartesian frame of the primitive cell below. A small v is a vacancy.", "notes": ["Spin lies in the d shell of Ag. Except in high-spin d⁵ and octahedral d³, the missing orbital term can change its couplings by up to a factor of three, or even their sign."], "structure_in_HSE06": {"in_words": "One Ga lies between the sites, with 4 N at 1.85 to 2.11 Å, 1 Ag at 2.35 Å and 3 Ga at 2.58 to 2.67 Å. One Ag lies between the sites, with 5 N at 2.07 to 2.45 Å and 5 Ga at 2.35 to 2.57 Å. A 4-fold site of Ga is empty, 1.01 Å from the Ga and 1.53 Å from the Ag. Those two atoms are 2.35 Å apart. A host's atom between the sites, with an empty site beside it, has sometimes just swung aside, with its bonds whole.", "atoms_as_element_x_y_z_spin": ["Ga 0.43 -0.24 -0.97 0.00", "Ag -0.75 0.43 0.94 0.11", "N 2.02 -1.16 -0.72 0.00", "N 0.33 1.72 -0.72 0.02", "N -1.32 -1.14 -0.72 0.02", "N 0.37 -0.21 2.56 0.63", "N 0.34 -0.19 -3.08 0.00", "N -1.26 2.58 1.99 0.02", "N -2.87 -0.20 1.98 0.02", "Ga -1.31 2.69 -0.04 0.00", "Ga -2.99 -0.21 -0.04 0.00", "Ga -1.36 -1.23 2.80 -0.01", "Ga 0.39 1.78 2.81 -0.01", "Ga 2.08 -1.20 -2.71 0.00", "Ga 0.32 1.79 -2.70 0.00", "Ga -1.39 -1.17 -2.70 0.00"]}, "spin_on_all_atoms_by_element": {"HSE06": {"Ag": 0.11, "Ga": -0.01, "N": 0.9}, "DD-PBE0": {"Ag": 0.12, "Ga": -0.01, "N": 0.89}, "r²SCAN": {"Ag": 0.12, "Ga": -0.01, "N": 0.89}, "PBEsol": {"Ag": 0.12, "Ga": 0.02, "N": 0.87}, "PBEsol on the mesh": {"Ag": 0.13, "Ga": 0.02, "N": 0.85}}, "isotopes": {"¹⁰⁷Ag": {"I": "1/2", "γ/2π_MHz/T": -1.731, "natural_abundance_percent": 51.839, "tests_on_radicals": {"with pure d spin": {"all_electron_a_in_HSE06_MHz": 108, "VASP's_error_percent": {"HSE06": 2}}, "with s-like spin": {"all_electron_a_in_HSE06_MHz": -1759, "VASP's_error_percent": {"HSE06": 1, "r²SCAN": 1, "PBEsol": 0}}, "VASP's_error_in_b_in_HSE06_percent": 1}}, "⁶⁹Ga": {"I": "3/2", "γ/2π_MHz/T": 10.248, "Q_barn": 0.171, "natural_abundance_percent": 60.108, "tests_on_radicals": {"with s-like spin": {"all_electron_a_in_HSE06_MHz": 1783, "VASP's_error_percent": {"HSE06": -1, "r²SCAN": -3, "PBEsol": 0}}, "with pure p spin": {"all_electron_a_in_HSE06_MHz": -310, "VASP's_error_percent": {"HSE06": 22, "r²SCAN": 31, "PBEsol": 5}}, "VASP's_error_in_b_in_HSE06_percent": -2}}, "¹⁴N": {"I": "1", "γ/2π_MHz/T": 3.078, "Q_barn": 0.02044, "natural_abundance_percent": 99.632, "tests_on_radicals": {"with s-like spin": {"all_electron_a_in_HSE06_MHz": 127, "VASP's_error_percent": {"HSE06": 2, "r²SCAN": 13, "PBEsol": 5}}, "with pure p spin": {"all_electron_a_in_HSE06_MHz": 26.2, "VASP's_error_percent": {"HSE06": 6, "r²SCAN": 67, "PBEsol": 22}}, "VASP's_error_in_b_in_HSE06_percent": 3}}}, "about_the_shells": "No symmetry was imposed on the runs. The approximate point group has those of the crystal's operations that keep the nearby atoms within 0.07 Å (0.2 Å in a flexible network, if its bonds match), and the main spins and their couplings within 15%, in HSE06 or on a mesh if one was run. Spins and tensors are averaged over it, since the supercell and its k-point often have less symmetry than the defect. Where they split like nuclei by more than that, the group found is too low. A shell is the nuclei of one element that lie about as far from the defect's middle and whose principal values match within about 5% of the largest, by symmetry or by chance. Its values are their mean, and its place, neighbours and axis are those of one of them. Only the defect's own atoms, those with the most spin and the most strongly coupled are given, and none that lies nearly as close to the defect's image in the next cell. The values are for one frozen structure, whose spin can be gathered on fewer atoms than ESR finds. A real centre that hops or tunnels between like distortions shows their average, and one on another of the host's sites may differ.", "approximate_point_group": "Cs", "shells": [{"nucleus": "¹⁰⁷Ag", "count": 1, "role": "the defect's own", "place_Å": "-0.75 0.43 0.94", "from_the_nearest_atom_with_the_most_spin_Å": 2.07, "neighbours": "5 N at 2.07 to 2.45 Å and 5 Ga at 2.35 to 2.57 Å", "spin_on_each_atom": {"HSE06": 0.113, "DD-PBE0": 0.118, "r²SCAN": 0.116, "PBEsol": 0.116, "PBEsol on the mesh": 0.127}, "spin_in_its_sphere_in_HSE06": {"s": 0.003, "p": 0.012, "d": 0.079, "f": 0.001}, "isotropic_a_MHz": {"HSE06": -26.0, "DD-PBE0": -24.2, "r²SCAN": -17.3, "PBEsol": -25.0, "PBEsol on the mesh": -27.7}, "core's_part_of_a_in_HSE06_MHz": 3.46, "axial_b_MHz": {"HSE06": -16.2, "DD-PBE0": -16.0, "r²SCAN": -15.6, "PBEsol": -13.3, "PBEsol on the mesh": -14.5}, "principal_values_in_HSE06_MHz": [-58.4, -10.4, -9.12], "axis_of_b_in_HSE06": "0.69 -0.40 0.60"}, {"nucleus": "⁶⁹Ga", "count": 1, "role": "the defect's own", "place_Å": "0.43 -0.24 -0.97", "from_the_nearest_atom_with_the_most_spin_Å": 3.54, "neighbours": "4 N at 1.85 to 2.11 Å, 1 Ag at 2.35 Å and 3 Ga at 2.58 to 2.67 Å", "spin_on_each_atom": {"HSE06": 0.0, "DD-PBE0": 0.001, "r²SCAN": 0.001, "PBEsol": 0.002, "PBEsol on the mesh": 0.002}, "spin_in_its_sphere_in_HSE06": {"s": 0.001, "p": -0.002, "d": 0.001}, "isotropic_a_MHz": {"r²SCAN": 22.1, "PBEsol": 26.1, "PBEsol on the mesh": 20.8}, "axial_b_MHz": {"HSE06": 0.65, "DD-PBE0": 0.63, "r²SCAN": 0.56, "PBEsol": 0.56, "PBEsol on the mesh": 0.67}, "principal_values_in_HSE06_MHz": [15.2, 13.6, 12.9], "axis_of_b_in_HSE06": "0.40 -0.23 0.89", "quadrupole_coupling_eQVzz/h_MHz": {"HSE06": -41.4, "DD-PBE0": -40.8, "r²SCAN": -39.8, "PBEsol": -38.9, "PBEsol on the mesh": -39.0}, "η_in_HSE06": 0.86}, {"nucleus": "¹⁴N", "count": 1, "role": "the one with the most spin in HSE06", "place_Å": "0.37 -0.21 2.56", "neighbours": "3 Ga at 1.90 to 2.01 Å and 1 Ag at 2.07 Å", "spin_on_each_atom": {"HSE06": 0.626, "DD-PBE0": 0.589, "r²SCAN": 0.55, "PBEsol": 0.418, "PBEsol on the mesh": 0.443}, "spin_in_its_sphere_in_HSE06": {"s": 0.017, "p": 0.419}, "isotropic_a_MHz": {"HSE06": 26.2, "DD-PBE0": 23.4, "r²SCAN": 40.8, "PBEsol": 16.2, "PBEsol on the mesh": 16.9}, "core's_part_of_a_in_HSE06_MHz": -30.9, "axial_b_MHz": {"HSE06": 30.2, "DD-PBE0": 28.7, "r²SCAN": 27.2, "PBEsol": 20.0, "PBEsol on the mesh": 21.2}, "principal_values_in_HSE06_MHz": [86.6, -4.15, -3.78], "axis_of_b_in_HSE06": "0.00 0.00 1.00", "quadrupole_coupling_eQVzz/h_MHz": {"HSE06": 4.08, "DD-PBE0": 3.85, "r²SCAN": 3.5, "PBEsol": 2.65, "PBEsol on the mesh": 2.86}, "η_in_HSE06": 0.09}, {"nucleus": "⁶⁹Ga", "count": 1, "place_Å": "2.01 -1.16 2.70", "from_the_nearest_atom_with_the_most_spin_Å": 1.9, "neighbours": "4 N at 1.90 to 1.95 Å", "spin_on_each_atom": {"HSE06": -0.006, "DD-PBE0": -0.005, "r²SCAN": -0.006, "PBEsol": -0.001, "PBEsol on the mesh": -0.001}, "spin_in_its_sphere_in_HSE06": {"s": -0.005, "p": -0.011, "d": 0.007}, "isotropic_a_MHz": {"HSE06": -81.9, "DD-PBE0": -77.0, "r²SCAN": -79.6, "PBEsol": -56.6, "PBEsol on the mesh": -57.6}, "axial_b_MHz": {"HSE06": -0.84, "DD-PBE0": -0.74, "r²SCAN": -1.29, "PBEsol": -0.89, "PBEsol on the mesh": -0.75}, "principal_values_in_HSE06_MHz": [-83.6, -81.8, -80.4], "quadrupole_coupling_eQVzz/h_MHz": {"HSE06": 17.7, "DD-PBE0": 17.3, "r²SCAN": 16.6, "PBEsol": 15.5, "PBEsol on the mesh": 15.8}, "η_in_HSE06": 0.33}, {"nucleus": "⁶⁹Ga", "count": 2, "place_Å": "0.39 1.78 2.81", "from_the_nearest_atom_with_the_most_spin_Å": 2.01, "neighbours": "4 N at 1.90 to 2.01 Å and 1 Ag at 2.57 Å", "spin_on_each_atom": {"HSE06": -0.007, "DD-PBE0": -0.006, "r²SCAN": -0.006, "PBEsol": -0.001, "PBEsol on the mesh": -0.002}, "spin_in_its_sphere_in_HSE06": {"s": -0.004, "p": -0.01, "d": 0.006}, "isotropic_a_MHz": {"HSE06": -78.5, "DD-PBE0": -73.3, "r²SCAN": -71.7, "PBEsol": -52.6, "PBEsol on the mesh": -52.5}, "axial_b_MHz": {"HSE06": -1.43, "DD-PBE0": -1.4, "r²SCAN": -1.74, "PBEsol": -1.76, "PBEsol on the mesh": -1.65}, "principal_values_in_HSE06_MHz": [-81.3, -78.3, -75.8], "quadrupole_coupling_eQVzz/h_MHz": {"HSE06": -30.3, "DD-PBE0": -29.7, "r²SCAN": -28.6, "PBEsol": -27.2, "PBEsol on the mesh": -27.6}, "η_in_HSE06": 0.76}, {"nucleus": "⁶⁹Ga", "count": 1, "place_Å": "0.33 -0.19 5.24", "from_the_nearest_atom_with_the_most_spin_Å": 2.68, "neighbours": "4 N at 1.94 to 1.96 Å", "spin_on_each_atom": {"HSE06": -0.003, "DD-PBE0": -0.003, "r²SCAN": -0.003, "PBEsol": -0.001, "PBEsol on the mesh": -0.001}, "spin_in_its_sphere_in_HSE06": {"s": -0.001, "p": -0.004, "d": 0.001}, "isotropic_a_MHz": {"HSE06": -22.1, "DD-PBE0": -19.6, "r²SCAN": -21.2, "PBEsol": -14.0, "PBEsol on the mesh": -13.5}, "axial_b_MHz": {"HSE06": 0.33, "DD-PBE0": 0.34, "r²SCAN": 0.26, "PBEsol": 0.46, "PBEsol on the mesh": 0.49}, "principal_values_in_HSE06_MHz": [-22.5, -22.3, -21.4], "axis_of_b_in_HSE06": "0.25 -0.14 0.96", "quadrupole_coupling_eQVzz/h_MHz": {"HSE06": -3.14, "DD-PBE0": -3.07, "r²SCAN": -2.92, "PBEsol": -2.78, "PBEsol on the mesh": -2.55}, "η_in_HSE06": 0.19}, {"nucleus": "¹⁴N", "count": 1, "place_Å": "1.94 -1.12 4.65", "from_the_nearest_atom_with_the_most_spin_Å": 2.76, "neighbours": "4 Ga at 1.94 to 1.95 Å", "spin_on_each_atom": {"HSE06": 0.056, "DD-PBE0": 0.06, "r²SCAN": 0.065, "PBEsol": 0.068, "PBEsol on the mesh": 0.071}, "spin_in_its_sphere_in_HSE06": {"s": 0.003, "p": 0.041}, "isotropic_a_MHz": {"HSE06": 7.12, "DD-PBE0": 6.77, "r²SCAN": 8.51, "PBEsol": 5.81, "PBEsol on the mesh": 5.5}, "core's_part_of_a_in_HSE06_MHz": -3.0, "axial_b_MHz": {"HSE06": 3.14, "DD-PBE0": 3.29, "r²SCAN": 3.55, "PBEsol": 3.5, "PBEsol on the mesh": 3.67}, "principal_values_in_HSE06_MHz": [13.4, 4.0, 3.96], "axis_of_b_in_HSE06": "0.52 -0.30 0.80", "quadrupole_coupling_eQVzz/h_MHz": {"HSE06": 0.26, "DD-PBE0": 0.25, "r²SCAN": 0.26, "PBEsol": 0.26, "PBEsol on the mesh": 0.19}, "η_in_HSE06": 0.34}, {"nucleus": "⁶⁹Ga", "count": 2, "place_Å": "-1.31 2.69 -0.04", "from_the_nearest_atom_with_the_most_spin_Å": 4.24, "neighbours": "4 N at 1.88 to 2.03 Å and 1 Ag at 2.53 Å", "spin_on_each_atom": {"HSE06": 0.0, "DD-PBE0": 0.0, "r²SCAN": 0.0, "PBEsol": 0.001, "PBEsol on the mesh": 0.001}, "spin_in_its_sphere_in_HSE06": {"d": 0.001}, "isotropic_a_MHz": {"HSE06": -9.23, "DD-PBE0": -9.56, "r²SCAN": -10.9, "PBEsol": -9.22, "PBEsol on the mesh": -10.3}, "axial_b_MHz": {"HSE06": 0.64, "DD-PBE0": 0.65, "r²SCAN": 0.68, "PBEsol": 0.6, "PBEsol on the mesh": 0.66}, "principal_values_in_HSE06_MHz": [-9.97, -9.78, -7.95], "axis_of_b_in_HSE06": "-0.46 0.79 -0.41", "quadrupole_coupling_eQVzz/h_MHz": {"HSE06": -31.4, "DD-PBE0": -31.3, "r²SCAN": -30.8, "PBEsol": -30.6, "PBEsol on the mesh": -30.7}, "η_in_HSE06": 0.42}], "agreement_between_methods": {"about": "Each is against HSE06. The overlap is 1 − Σ|s − s′|/Σ(|s| + |s′|) over all atoms, and is 1 where their spins are the same. The counts and the mean are over the shells above that have a principal value of 5 MHz or more in HSE06, and the mean is of the changes' sizes, in the principal value whose axis lies nearest to that of HSE06's largest.", "DD-PBE0": {"overlap_of_the_atoms'_spins": 0.97, "shells_with_the_same_sign_of_a": "8 of 8", "same_strongest_shell": true, "mean_change_in_the_largest_principal_value_percent": 8}, "r²SCAN": {"overlap_of_the_atoms'_spins": 0.93, "shells_with_the_same_sign_of_a": "8 of 8", "same_strongest_shell": true, "mean_change_in_the_largest_principal_value_percent": 16}, "PBEsol": {"overlap_of_the_atoms'_spins": 0.8, "shells_with_the_same_sign_of_a": "8 of 8", "same_strongest_shell": false, "mean_change_in_the_largest_principal_value_percent": 28}}, "host_crystal": {"space_group": "P6_3mc", "primitive_cell_Å": ["3.1839 0.0000 0.0000", "-1.5920 2.7574 0.0000", "0.0000 0.0000 5.1846"], "supercell_matrix": [[3, -1, 1], [-2, -3, 2], [1, -2, -2]], "nearest_image_Å": 12.6}, "run_times": ["a rough start in PBEsol or PBEsol+U, an HSE06 relaxation, and the couplings in HSE06 and then in the three other methods, and in PBEsol on a mesh, in VASP (157 atoms): 8,069 s on 32 vCPUs (Intel Xeon)."]}